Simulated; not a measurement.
{"formula": "Sc4SnBiN2", "space_group": "P-6m2", "property": "Bader charges", "method": {"name": "r²SCAN, with Bader's analysis of the density", "program": "our DFT code", "known_error": "In our tests on over 100 crystals, our DFT code's and VASP's mean charges of an element differed by 0.01 e in the median, and by about 0.3 e at most, in perchlorates, where our DFT code's match a calculation with all the electrons."}, "notes": ["A Bader charge is not an oxidation state: in a salt it's usually smaller, and in an alloy it also counts how the atoms share the space.", "Our own script averages the atoms' charges, and gives any maximum of the density on a bond between two like atoms of a non-metal or metalloid to those atoms.", "Electrons between the atoms, as in an electride, count as an atom's unless the density has a maximum there.", "The values leave out spin–orbit coupling."], "structure": {"cell": {"a": 3.342, "c": 14.329}, "sites": [["Sc", "2g", 0, 0, 0.3296], ["Sc", "2h", "1/3", "2/3", 0.1676], ["Sn", "1a", 0, 0, 0], ["Bi", "1d", "1/3", "2/3", 0.5], ["N", "2i", "2/3", "1/3", 0.2506]], "relaxed_in": "r²SCAN", "starting_structure": "a calculated one from the Open Quantum Materials Database"}, "values": {"mean_charges_e": {"Sc": 1.57, "Sn": -1.15, "Bi": -1.0, "N": -2.07}, "mean_basin_volumes_Å3": {"Sc": 11.0, "Sn": 31.6, "Bi": 31.7, "N": 15.7}}, "ground_state": {"method": "r²SCAN", "program": "our DFT code", "energy_above_hull_meV_per_atom": 137, "magnetic_order": "none"}, "run_times": {"this_property": ["Our DFT code, r²SCAN single point with Bader charges (8 atoms, 900 k-points): 41 s on 4 vCPUs (Intel Xeon)."]}}